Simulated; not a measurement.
{"formula": "CeGd2TaO7", "space_group": "Cmcm", "property": "Bader charges", "method": {"name": "r²SCAN+U (U = 1 eV on Ce), with Bader's analysis of the density", "program": "our DFT code", "known_error": "In our tests on over 100 crystals, our DFT code's and VASP's mean charges of an element differed by 0.01 e in the median, and by about 0.3 e at most, in perchlorates, where our DFT code's match a calculation with all the electrons."}, "notes": ["A Bader charge is not an oxidation state: in a salt it's usually smaller, and in an alloy it also counts how the atoms share the space.", "Our own script averages the atoms' charges, and gives any maximum of the density on a bond between two like atoms of a non-metal or metalloid to those atoms.", "The values leave out spin–orbit coupling.", "The remaining notes are on the crystal's structure and ground state.", "In our tests on UO₂, CeO₂ and CeF₃, the gap in r²SCAN+U was about 1 to 3 eV too narrow (against the measured gaps in Chen and Kaltsoyannis, J. Phys. Chem. C 126, 11426, 2022; Lukens et al., Chemical Science, 2023; and Itoh et al., Journal of Luminescence, 2009).", "With spin–orbit coupling a gap in r²SCAN+U is usually too narrow, so it needn't be nearer the real one than the gap without.", "r²SCAN+U can choose the wrong magnetic order, or give one to a crystal that really has none."], "caution": "The crystal's structure or ground state is in some doubt; see the notes after the results.", "values": {"mean_charges_e": {"Ce": 2.15, "Gd": 2.17, "Ta": 3.04, "O": -1.36}, "mean_basin_volumes_Å3": {"Ce": 17.8, "Gd": 14.3, "Ta": 9.1, "O": 14.1}}, "structure": {"cell": {"a": 7.586, "b": 10.665, "c": 7.619}, "sites": [["Ce", "4a", 0, 0, 0], ["Gd", "8g", 0.233, 0.2669, 0.25], ["Ta", "4b", 0, 0.5, 0], ["O", "4c", 0, 0.1407, 0.25], ["O", "4c", 0, 0.4397, 0.25], ["O", "4c", 0, 0.8662, 0.25], ["O", "16h", 0.1912, 0.3754, 0.5315]], "relaxed_in": "r²SCAN+U (U = 1 eV on Ce)", "starting_structure": "a guess, made by putting other elements into another crystal's structure, and relaxing or resizing it with learned potentials"}, "ground_state": {"method": "r²SCAN+U", "program": "our DFT code", "energy_above_hull_meV_per_atom": 0, "magnetic_order": "antiferromagnetic", "kind_of_order_is_decided_in_this_method": false}, "notes_on_the_results": {"notes": ["The remaining notes are on the crystal's structure and ground state.", "The magnetic order is undecided, since the lowest states are too close to rank with confidence."]}, "run_times": {"this_property": ["Our DFT code, r²SCAN+U single point with Bader charges (22 atoms, 128 k-points, spin-polarised): 2.8 min on 16 vCPUs (Intel Xeon)."]}}